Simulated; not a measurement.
{"property": "XPS core-level shifts at a defect", "host": "β-Ga₂O₃", "formula": "Ga2O3", "space_group": "C2/m", "defect": "Be on a site of Ga next to a vacancy of O", "symbol": "Be_Ga–v_O(+1)", "charge": 1, "series": ["Core-level shifts of Be in β-Ga₂O₃", "Core-level shifts of the host's atoms around a guest on a site of Ga next to a vacancy of O in β-Ga₂O₃"], "method": "Every value is calculated by DFT, and not measured, in the plane-wave PAW program VASP 6.6.1. The cell has 170 sites, on a lattice from r²SCAN in our DFT code, with one mean-value k-point, a cutoff of 410 eV, a finer grid for the density than usual and the PAW files Be_GW, Ga_d_GW and O. The start is the lowest state of this charge in an earlier search of many sites, shapes and spins, in r²SCAN and HSE06. Its relaxation is in the meta-GGA r²SCAN, as a closed shell. That state's bonds, charges and core levels are used to choose at most three atoms, within 5.5 Å of the defect. On that structure, r²SCAN, the screened hybrid HSE06 and the GGA PBEsol give each one's binding energy as the difference of two total energies (ΔSCF), without and with a whole core hole. Its electron leaves the cell, the valence electrons relax, and the atoms and the other core electrons are held. The hole has no spin, and there is no spin–orbit coupling. Such an energy holds a constant of the PAW file, so only its shift is given, from a reference in the same supercell. Our own code aligns each cell with the perfect one by its far atoms' core levels, and takes out the potential of a charged defect's images, as Kumagai and Oba's point charges (Phys. Rev. B 89, 195205) in the crystal's calculated static permittivity. Bader charges are from critic2, with the smooth valence density summed in the whole density's basins, so they can differ from all-electron ones. The warm-ups start from neutral atoms' density, which in a charged cell draws a harmless warning from VASP's mixer (BRMIX).", "definitions": "A positive shift is to a higher binding energy. It's that between two peaks of one sample, with one Fermi level, in the limit of few defects. A defect that moves the Fermi level also moves all the peaks together, which isn't counted. A charged defect's own potential is counted, with no screening by free carriers or by a nearby defect of the other sign. The initial-state part is from the Kohn–Sham core level in the ground state, and the screening part is the rest, which is negative where the electrons screen the hole better than at the reference. The final state is the one that an SCF with a closed shell reached, and there are no satellites, widths or intensities. Few atoms lie beside a dilute defect, so a shift doesn't show that its peak could be seen. A small v is a vacancy.", "lab_check": "This method missed its lab check, whose mark was a mean miss of 25%. On 36 shifts of a host's atom with one or two known bonds changed, r²SCAN's mean miss was 0.63 eV, or 56% of the measured shifts' mean size (59% in HSE06 and 52% in PBEsol). Of the 34 that were measured at 0.3 eV or more, it gave 33 the right sign and 1 almost no shift, but it gave the smaller shift of Si–H in silicon the wrong sign. All are lines of O, C, Si, Ge or As, so no metal's line was checked, and none was measured at a lone defect in a bulk crystal. They are of the same bond at a surface, at an interface or in a film, where its strain, screening and charge differ. Our shift was too large in 13 of the 14 where our defect was charged (mostly O–H), and too small in 15 of the 22 where it was neutral. On 6 shifts between two forms of a guest, mostly in heavily doped or implanted samples, r²SCAN's mean miss was 2.55 eV (89%), with every sign right. Most of that miss is from two shifts in SiO₂ between forms of opposite charge, which it made about 2.5 times too large.", "known_error": "In our tests in r²SCAN, a cell about twice as large moved 35 shifts at 16 charged defects by a mean 0.02 eV (1.5% of their mean size) and at most 0.08, and 12 shifts at 6 neutral ones by a mean 0.04 eV (6%) and at most 0.15, at a deep defect in silicon. A cutoff of 600 eV with harder PAW files for the light elements moved 20 shifts by a mean 0.01 eV (0.7%). Like atoms' core levels in the perfect cells differ by up to 0.04 eV, and mostly by under 0.01, so a shift of under 0.1 eV means little. Searching 61 defects again, with three times the random moves, found a lower state at 7 of their 183 stable charges (4%).", "notes": ["For Be 1s, r²SCAN's initial-state shifts are rough, and so are its screening parts. The whole shifts aren't affected."], "lines": [{"line": "Be 1s", "atom": "Be1", "which": "the defect's own Be", "neighbours_in_r²SCAN": "3 O at 1.56 to 1.58 Å", "Bader_charge_in_r²SCAN_e": 1.72, "against": "the line of Be_Ga(-1) in the same crystal", "shift_eV": {"r²SCAN": 0.81, "HSE06": 0.85, "PBEsol": 0.8}, "agreement_between_methods": "The three methods agree on the sign. They span 0.05 eV, or 6% of their mean size.", "parts_in_r²SCAN_eV": {"initial_state": 0.62, "screening": 0.19}, "alignment_and_images_included_in_r²SCAN_eV": 0.55, "reference_sites_in_r²SCAN": [{"neighbours": "4 O at 1.65 to 1.83 Å", "Bader_charge_e": 1.74}]}, {"line": "O 1s", "atom": "O4", "which": "the O whose bonds the defect changes most, or one of several such, which is on or near a site of its own, 1.6 Å from the nearest part of the defect", "neighbours_in_r²SCAN": "1 Be at 1.58 Å and 3 Ga at 2.05 to 2.06 Å", "Bader_charge_in_r²SCAN_e": -1.45, "against": "the line of O on the same kind of site in the perfect crystal", "shift_eV": {"r²SCAN": 0.01, "HSE06": 0.0, "PBEsol": 0.0}, "shift_from_the_mean_line_of_all_its_sites_eV": {"r²SCAN": 0.11, "HSE06": 0.1, "PBEsol": 0.11}, "agreement_between_methods": "The three methods agree that it's within 0.1 eV of zero. They span 0.01 eV.", "parts_in_r²SCAN_eV": {"initial_state": -0.2, "screening": 0.21}, "alignment_and_images_included_in_r²SCAN_eV": 0.19, "reference_sites_in_r²SCAN": [{"is_this_atom's": true, "share": 0.33, "neighbours": "4 Ga at 1.87 to 2.08 Å", "Bader_charge_e": -1.31, "shift_from_the_mean_eV": 0.1}, {"share": 0.33, "neighbours": "3 Ga at 1.84 to 1.94 Å", "Bader_charge_e": -1.3, "shift_from_the_mean_eV": 0.12}, {"share": 0.33, "neighbours": "3 Ga at 1.84 to 1.94 Å", "Bader_charge_e": -1.3, "shift_from_the_mean_eV": -0.22}]}, {"line": "Ga 2p", "atom": "Ga5", "which": "the Ga whose bonds the defect changes most, or one of several such, which is on or near a site of its own, 2.2 Å from the nearest part of the defect", "neighbours_in_r²SCAN": "5 O at 1.89 to 2.02 Å", "Bader_charge_in_r²SCAN_e": 1.94, "against": "the line of Ga on the same kind of site in the perfect crystal", "shift_eV": {"r²SCAN": 0.86, "HSE06": 0.9, "PBEsol": 0.85}, "shift_from_the_mean_line_of_all_its_sites_eV": {"r²SCAN": 0.82, "HSE06": 0.86, "PBEsol": 0.78}, "agreement_between_methods": "The three methods agree on the sign. They span 0.05 eV, or 6% of their mean size.", "parts_in_r²SCAN_eV": {"initial_state": 0.93, "screening": -0.07}, "alignment_and_images_included_in_r²SCAN_eV": 0.18, "reference_sites_in_r²SCAN": [{"share": 0.5, "neighbours": "4 O at 1.84 to 1.87 Å", "Bader_charge_e": 1.91, "shift_from_the_mean_eV": 0.04}, {"is_this_atom's": true, "share": 0.5, "neighbours": "6 O at 1.94 to 2.08 Å", "Bader_charge_e": 2.0, "shift_from_the_mean_eV": -0.04}]}], "structure_in_r²SCAN": {"shape": "One Be lies 0.63 Å from a 4-fold site of Ga, with 3 O at 1.56 to 1.58 Å. A 3-fold site of O is empty, 2.47 Å from the Be. The empty site of O is of kind 3 of 3, which has 3 Ga at 1.84 to 1.94 Å in the perfect crystal. The site of Ga that holds Be is of kind 1 of 2, which has 4 O at 1.84 to 1.87 Å in the perfect crystal.", "largest_force_eV_per_Å": 0.02, "triplet_above_the_closed_shell_at_this_structure_and_k_point_eV": 3.47, "nearest_and_most_shifted_atoms": {"columns": "atom, x, y and z (Å from the defect's middle), Bader charge (e), and initial-state shift (eV; Be 1s, Ga 2p and O 1s) from its own site in the perfect crystal, or for one of the defect's own atoms from its reference", "rows": ["Be1 0.319 0.001 1.191 +1.72 +0.62", "O2 1.058 -1.333 0.863 -1.43 -0.05", "O3 1.061 1.337 0.876 -1.43 -0.05", "O4 -1.084 0.004 1.918 -1.45 -0.20", "Ga5 0.113 -1.692 -2.557 +1.94 +0.93", "Ga6 0.106 1.695 -2.556 +1.94 +0.92", "O7 0.237 0.001 -3.645 -1.30 +0.92", "O8 -1.797 -1.472 -2.974 -1.30 +0.55", "O9 -1.798 1.469 -2.976 -1.30 +0.55", "O10 1.896 1.499 -1.982 -1.29 +0.61", "O11 1.902 -1.504 -1.985 -1.29 +0.61", "O12 0.568 -1.522 3.632 -1.30 +0.21", "O13 0.579 1.519 3.665 -1.30 +0.23", "O14 2.881 -0.004 2.606 -1.31 +0.26", "Ga15 0.146 2.906 0.572 +1.92 +0.23", "Ga16 0.145 -2.904 0.570 +1.92 +0.23", "O17 0.218 -3.097 -3.832 -1.31 +0.56", "O18 0.209 3.099 -3.836 -1.31 +0.56"]}, "references": {"Be_Ga(-1)": "One Be lies on a 4-fold site of Ga, with 4 O at 1.65 to 1.83 Å. The site of Ga that holds Be is of kind 1 of 2, which has 4 O at 1.84 to 1.87 Å in the perfect crystal."}, "primitive_cell_Å": ["0.0000 3.0398 0.0000", "-1.3888 0.0000 5.6410", "6.1283 -1.5199 0.0022"], "supercell_matrix": [[-2, -2, -1], [-4, 1, 0], [1, -1, -2]], "nearest_image_Å": 12.6}, "run_times": ["r²SCAN relaxation in VASP, with core levels and a triplet's single point, 2 runs (169 to 170 atoms): 2,026 to 2,133 s each on 16 vCPUs (AMD EPYC).", "r²SCAN relaxation of the perfect cell in VASP, with core levels (170 atoms): 1,010 s on 16 vCPUs (AMD EPYC).", "r²SCAN single point in VASP, and its Bader charges in critic2, 3 runs (169 to 170 atoms): 614 to 708 s each on 16 vCPUs (AMD EPYC, Intel Xeon).", "r²SCAN single points without a core hole and with each, in VASP, from a semilocal warm-up, 4 runs (169 to 170 atoms): 1,304 to 2,184 s each on 16 vCPUs (AMD EPYC, Intel Xeon).", "HSE06 single point without a core hole, in VASP, from a semilocal warm-up, 3 runs (169 to 170 atoms): 2,408 to 2,728 s each on 16 vCPUs (AMD EPYC, Intel Xeon).", "HSE06 single point with a core hole, in VASP, from a semilocal warm-up, 9 runs (169 to 170 atoms): 2,048 to 3,815 s each on 16 vCPUs (AMD EPYC, Intel Xeon).", "PBEsol single points without a core hole and with each, in VASP, from a semilocal warm-up, 4 runs (169 to 170 atoms): 457 to 1,100 s each on 16 vCPUs (AMD EPYC, Intel Xeon).", "PBEsol single point without a core hole, in VASP, from a semilocal warm-up (170 atoms): 371 s on 16 vCPUs (AMD EPYC)."]}